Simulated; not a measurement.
{"formula": "Sn4SeS3", "space_group": "Pmn2_1", "property": "relaxed structure and formation energy", "method": {"name": "r²SCAN+rVV10", "program": "our DFT code", "known_error": "On layered crystals in our tests, it missed measured formation enthalpies by 0.08 eV per atom and volumes by 1.9% on average. Its competing phases and elements may have used any of our builds. Put on one zero, their energies agreed within 0.13 meV per atom in nine of ten, but about one magnetic run in fifty ended in another state."}, "notes": ["The values with spin–orbit coupling rest on a further run, with no atom moved. All the others leave it out. In our tests on six compounds, our DFT code and VASP differed by 0.01 eV per atom on average in the coupling's effect on the formation energy.", "The hull is built from a list of measured and predicted phases of these elements, in the same method. Most of those were relaxed by a learned potential and then loosely by DFT, which in a few left the potential's cell as it was.", "A label such as Sn1 counts that element's sites, in the structure's order.", "The formation energy is relative to grey Sn, trigonal Se and orthorhombic S₈."], "caution": "Some of these results are doubtful; see the notes after them.", "values": {"formation_energy_eV_per_atom": -0.446, "energy_above_hull_meV_per_atom": 65, "cohesive_energy_eV_per_atom": 3.67, "band_gap_eV": 0.5, "gap_is_direct": true, "least_direct_gap_eV": 0.5, "density_g_per_cm3": 5.04, "volume_Å3_per_atom": 26.79, "magnetic_order": "none", "formation_energy_with_spin_orbit_eV_per_atom": -0.436, "band_gap_with_spin_orbit_eV": 0.49, "least_direct_gap_with_spin_orbit_eV": 0.49, "dimensions_of_bonding": 2, "is_polar": true, "nearest_neighbours_Å": {"Sn–S": 2.57, "Sn–Se": 2.69}, "neighbours": {"Sn1": "1 Se at 2.69 Å and 4 S (1 at 2.69, 2 at 2.93 and 1 at 3.27 Å)", "Sn2": "3 S (1 at 2.57 and 2 at 2.94 Å) and 2 Se at 2.82 and 3.12 Å", "Sn3": "4 S (3 at 2.58 to 2.87 and 1 at 3.27 Å) and 1 Se at 3.00 Å [1 more S at 3.74 Å]", "Se": "5 Sn at 2.69 to 3.12 Å", "S1": "5 Sn (4 at 2.57 to 2.87 and 1 at 3.27 Å)", "S2": "5 Sn at 2.58 to 3.27 Å"}, "lowest_mixture_of_other_formulas": [{"formula": "SnS", "space_group": "Pnma", "share_of_atoms": 0.75, "formation_energy_eV_per_atom": -0.522, "structure_is_from": "the Materials Project"}, {"formula": "SnSe", "space_group": "Pnma", "share_of_atoms": 0.25, "formation_energy_eV_per_atom": -0.478, "structure_is_from": "the Materials Project"}], "energy_above_that_mixture_meV_per_atom": 65}, "measured": ["Measured on SnS0.75Se0.25 (alloy, orthorhombic, Pnma): smallest direct gap 1.2 eV (film, UV-Vis transmission)."], "structure": {"cell": {"a": 11.57, "b": 6.293, "c": 5.887}, "sites": [["Sn", "2a", 0, 0.2325, 0], ["Sn", "2a", 0, 0.7498, 0.479], ["Sn", "4b", 0.2429, 0.2361, 0.4988], ["Se", "2a", 0, 0.807, 0.9533], ["S", "2a", 0, 0.1576, 0.4505], ["S", "4b", 0.2499, 0.1709, 0.9473]], "relaxed_in": "r²SCAN+rVV10", "before_relaxation": {"source": "a calculated one from the Alexandria database", "space_group": "Pmn2_1", "cell": {"a": 11.823, "b": 6.072, "c": 5.976}, "sites": [["Sn", "2a", 0, 0.2268, 0], ["Sn", "2a", 0, 0.7672, 0.4819], ["Sn", "4b", 0.2453, 0.2304, 0.5027], ["Se", "2a", 0, 0.751, 0.9705], ["S", "2a", 0, 0.2081, 0.4613], ["S", "4b", 0.249, 0.2064, 0.9606]]}}, "notes_on_the_results": {"notes": ["DFT reaches this structure both by itself and after a learned potential has taken the relaxation's first steps. No distortion of lower symmetry was looked for, except any that an order of spins or orbitals brings, so the crystal may be unstable against one.", "With a gap as narrow as this crystal's, r²SCAN+rVV10 can put the wrong valley lowest, as it does in Ge.", "Through their 1 Se and 4 S, Sn1 and Sn3 each share edges with 8 Sn, and corners with 4 Sn (Sn–S/Se–Sn 157 to 165°). Through its 2 Se and 3 S, Sn2 shares edges with 8 Sn, and corners with 4 Sn (Sn–S/Se–Sn 160 to 166°).", "The strongest bonds, judged by their lengths, form layers, and the shortest contact between those is Sn–Se at 3.63 Å.", "Another structure of this formula, one from OQMD in space group Pm, lies 61 meV per atom below the crystal. That structure has a formation energy of −0.507 eV per atom and 25.3 Å³ per atom, and is listed with 8 atoms in its primitive cell. On its own mesh of k-points, that structure's gap is 1.0 eV in r²SCAN+rVV10 (a full calculation, which looks between those k-points, may find it up to 1 eV narrower, or closed).", "No moments survive from a start with parallel spins.", "The band gap is direct, at the zone-boundary point k = (0, 0.5, 0). Here k is in the reciprocal axes of the conventional cell.", "In r²SCAN+rVV10, a gap as narrow as this crystal's is often half the real one, or less."]}, "run_times": {"relaxation_and_ground_state": ["The learned potential PET-MAD, first guess at the structure, which DFT may not use (16 atoms): 10 s on 4 vCPUs (AMD EPYC).", "Our DFT code, r²SCAN+rVV10 single point, 3 runs (16 atoms): from 20 s (36 k-points) to 29 s (24 k-points, spin-polarised) on 4 vCPUs (AMD EPYC), summing to 77 s.", "Our DFT code, r²SCAN+rVV10 relaxation, 4 runs (16 atoms): from 20 s (24 k-points, 10 steps) to 24 s (24 k-points, 9 steps) on 16 vCPUs (AMD EPYC), summing to 90 s.", "Our DFT code, r²SCAN+rVV10 single point with band energies, 3 runs (16 atoms, 72 k-points): from 11 s (bands at 8 k-points) to 28 s (bands at 86 k-points) on 16 vCPUs (AMD EPYC), summing to 56 s.", "Our DFT code, r²SCAN+rVV10+SOC single point with band energies (16 atoms, 36 k-points, bands at 13 k-points): 36 s on 16 vCPUs (AMD EPYC).", "Together these used 54 vCPU-minutes."]}}